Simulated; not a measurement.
{"formula": "La2AlSi", "space_group": "P2_1/m", "property": "relaxed structure and formation energy", "method": {"name": "r²SCAN", "program": "dft", "known_error": "On alloys and other crystals with few anions or none in our tests, it missed measured formation enthalpies by 0.05 eV per atom and volumes by 1.5% on average. Its competing phases and elements may have used any of our builds. Put on one zero, their energies agreed within 0.13 meV per atom in nine of ten, but about one magnetic run in fifty ended in another state."}, "notes": ["A learned potential took the relaxation's first steps, and DFT finished it. No distortion of lower symmetry was looked for, except any that an order of spins or orbitals brings, so the crystal may be unstable against one.", "The hull is built from a list of measured and predicted phases of these elements, in the same method. Most of those were relaxed by a learned potential and then loosely by DFT, which in a few left the potential's cell as it was.", "The states at the Fermi level are averaged over about 0.1 eV.", "A label such as La1 counts that element's sites, in the structure's order.", "The formation energy is relative to double hcp La, fcc Al and diamond Si.", "r²SCAN can give a metal moments that are too large, or that the real one lacks, and can choose the wrong order."], "structure": {"cell": {"a": 6.234, "b": 4.164, "c": 9.024, "beta": 108.07}, "sites": [["La", "2e", 0.2076, 0.25, 0.4256], ["La", "2e", 0.7178, 0.25, 0.9317], ["Al", "2e", 0.6532, 0.25, 0.2806], ["Si", "2e", 0.1507, 0.25, 0.7852]], "relaxed_in": "r²SCAN", "before_relaxation": {"source": "a calculated one from the Alexandria database", "space_group": "P2_1/m", "cell": {"a": 6.233, "b": 4.126, "c": 8.993, "beta": 108.64}, "sites": [["La", "2e", 0.2062, 0.25, 0.427], ["La", "2e", 0.721, 0.25, 0.9309], ["Al", "2e", 0.6497, 0.25, 0.2802], ["Si", "2e", 0.1513, 0.25, 0.7864]]}}, "values": {"formation_energy_eV_per_atom": -0.663, "energy_above_hull_meV_per_atom": 0, "cohesive_energy_eV_per_atom": 4.69, "band_gap_eV": 0.0, "states_at_fermi_level_per_eV_per_atom": 0.41, "unenhanced_sommerfeld_coefficient_mJ_per_K2_per_mol_of_atoms": 0.98, "density_g_per_cm3": 4.96, "volume_Å3_per_atom": 27.84, "magnetic_order": "antiferromagnetic", "kind_of_order_is_decided_in_this_method": true, "net_moment_μB_per_formula_unit": 0.0, "dimensions_of_bonding": 3, "is_polar": false, "nearest_neighbours_Å": {"Al–Si": 2.58, "La–Si": 3.2}, "neighbours": {"La1": "3 Si (2 at 3.21 and 1 at 3.37 Å), 4 Al (2 at 3.27, 1 at 3.29 and 1 at 3.42 Å) and 8 La at 3.87 to 4.16 Å", "La2": "4 Si (2 at 3.20, 1 at 3.35 and 1 at 3.37 Å), 3 Al (2 at 3.26 and 1 at 3.30 Å) and 6 La (2 at 3.91, 2 at 3.94 and 2 at 3.98 Å)", "Al": "2 Si at 2.58 Å (108° apart) and 7 La at 3.26 to 3.42 Å", "Si": "2 Al at 2.58 Å (108° apart) and 7 La at 3.20 to 3.37 Å"}, "lowest_mixture_of_other_formulas": [{"formula": "La4Si3", "space_group": "I-43d", "share_of_atoms": 0.35, "formation_energy_eV_per_atom": -0.762, "structure_is_by_analogy": true}, {"formula": "La3Al2Si2", "space_group": "Immm", "share_of_atoms": 0.35, "formation_energy_eV_per_atom": -0.718, "structure_is_by_analogy": true}, {"formula": "LaAl", "space_group": "Cmcm", "share_of_atoms": 0.3, "formation_energy_eV_per_atom": -0.466, "structure_is_from": "the Materials Project"}], "energy_above_that_mixture_meV_per_atom": -6}, "notes_on_the_results": {"notes": ["Another structure of this formula, one built by analogy with a form of Pr₂AlSi, in space group Amm2, lies 3 meV per atom below the crystal, which counts as a tie, and has nearly the same volume."]}, "run_times": {"relaxation_and_ground_state": ["The learned potential PET-MAD, first guess at the structure, which DFT may not use (8 atoms): 12 s on 4 vCPUs (AMD EPYC).", "r²SCAN single point, 12 runs (8 atoms): from 9 s (140 k-points, light settings) to 41 s (140 k-points, spin-polarised, light settings) on 4 vCPUs (AMD EPYC), summing to 5.4 min.", "r²SCAN single point, 24 runs (spin-polarised): from 8 s (16 atoms, 70 k-points, light settings) to 28 s (16 atoms, 210 k-points) on 16 vCPUs, summing to 7.8 min.", "r²SCAN relaxation, 3 runs (spin-polarised): from 21 s (8 atoms, 192 k-points, 5 steps) to 29 s (16 atoms, 96 k-points, 5 steps) on 16 vCPUs (AMD EPYC), summing to 78 s.", "r²SCAN single point with band energies (16 atoms, 210 k-points, bands at 163 k-points, spin-polarised): 73 s on 16 vCPUs (AMD EPYC).", "Together these used 3.1 vCPU-hours."]}}